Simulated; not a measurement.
{"formula": "BaMoO3(SeO3)", "space_group": "P2_1/c", "property": "point defect", "of": {"defect": "La on Ba's site"}, "method": {"name": "r²SCAN supercell at one k-point, searched from several starting structures in PBEsol, relaxed in VASP, given its energies by single points in our DFT code, corrected for its size, and set against HSE06's band edges", "program": "VASP 6.6.1 for the supercells' structures, with our DFT code for their energies, our DFT code for the band edges and the permittivity, our DFT code for the search for higher spins, and pydefect 0.10.1 for the correction", "known_error": "Twenty donors' levels were 0.15 eV from measured ones on average, but the seven deeper than 0.1 eV were 0.4 off and the worst 1.4; formation energies were 0.5 eV off for Schottky and Frenkel pairs, nearly all in halides, and a like calculation of neutral oxygen vacancies was 0.8 eV off. All those tests but the oxygen vacancies' had VASP's energies for the supercells, and not our DFT code's. For those energies the cells weren't relaxed again in our DFT code, which would usually change the energies only slightly. A capture's relaxation and emission peak are more sensitive to that."}, "notes": ["Charges from +1 to −1 were calculated, in a supercell of 72 atoms whose images lie 10.0 Å apart. There, at one mean-value k-point, away from Γ, VASP relaxed twelve defect structures with PBEsol, and then, with r²SCAN, the best at each charge that the defect held. A relaxation stops, often at its first step in the second functional, once it is predicted to gain under 4 meV more in the first or 8 meV in the second, and that gain is counted. One that runs out of steps may have up to 50 meV left. The size correction (after Kumagai and Oba) uses a static permittivity of 10.4 to 14.5 by axis.", "The remaining notes are on the crystal's structure and ground state.", "In a wide-gap oxide of Ti, V, Nb, Ta, Mo or W, the gap in r²SCAN is typically 0 to 15% below the measured edge of absorption, by our tests."], "caution": "Some of these results are doubtful; see the notes after them.", "values": {"host_band_gap_eV": 4.42, "stable_charges": [1, 0], "further_charges_may_be_stable": true, "transition_levels": [{"charges": "+1/0", "above_valence_band_eV": 3.33, "below_conduction_band_eV": 1.09}], "formation_energy_with_fermi_level_at_valence_band_top_eV": {"+1": -1.27, "0": 2.06}, "formation_energy_with_fermi_level_in_mid_gap_eV": 0.94, "growth_for_these_energies": {"favours_the_defect": "most", "chemical_potentials_from_elements_at_0_K_eV": {"La": -9.17, "Ba": -7.09}, "in_equilibrium_with": ["elemental Se", "solid BaMoO₄ from the Materials Project", "solid BaMo₂O₅(SeO₃)₂ from the Materials Project", "solid La₂(SeO₃)₃ from the Materials Project"]}, "unpaired_electrons": {"+1": 0, "0": 1}, "capture_of_a_carrier": {"charge_before": 0, "captures": "hole", "zero_phonon_line_eV": 3.33, "relaxation_energy_eV": 0.89, "mean_phonon_energy_meV": 73, "huang_rhys_factor": null, "classical_barrier_to_nonradiative_capture_eV": 1.67, "emission_peak_if_radiative_eV": 2.44, "emission_width_at_300_K_eV": 0.64}}, "structure": {"cell": {"a": 6.274, "b": 10.217, "c": 8.399, "beta": 95.21}, "sites": [["Ba", "4e", 0.2335, 0.1906, 0.0124], ["Mo", "4e", 0.2731, 0.5793, 0.2319], ["Se", "4e", 0.2084, 0.6025, 0.8243], ["O", "4e", 0.0611, 0.0173, 0.2254], ["O", "4e", 0.0834, 0.7388, 0.7409], ["O", "4e", 0.1058, 0.6137, 0.0043], ["O", "4e", 0.3114, 0.088, 0.6982], ["O", "4e", 0.3163, 0.5894, 0.4414], ["O", "4e", 0.4927, 0.153, 0.3258]], "relaxed_in": "r²SCAN", "starting_structure": "a calculated one from the Materials Project"}, "ground_state": {"method": "r²SCAN", "program": "our DFT code", "energy_above_hull_meV_per_atom": 0, "magnetic_order": "none"}, "notes_on_the_results": {"notes": ["Aligned by the mean electrostatic potential, HSE06's valence-band top lies 0.63 eV below r²SCAN's, and its conduction-band bottom 0.38 eV above r²SCAN's, whose gap is 3.41 eV with the supercell's settings. Unless it is said below, a deep level stays put while those edges move, so its depth changes by that edge's shift.", "The formation energies and levels are from single points in our DFT code with r²SCAN, at the same k-point, on the structures that VASP relaxed: the perfect cell's and the defect's at charges of +1, 0 and −1. The elements' energies are our DFT code's too, as the chemical potentials are. The structures, the spins, the orbitals that decide which states count and the relaxation that follows a capture are VASP's. So are r²SCAN's own gap and band edges above, and the energy by which the perfect crystal traps a carrier, which therefore compares only roughly with the energies here.", "At a charge of +1, it has 8 O at 2.48 to 2.70 Å, where Ba had 11 O at 2.77 to 3.35 Å (of which 4 O are now 3.16 to 3.85 Å away), and lies 0.5 Å off the site, and 2 O atoms have moved 0.6 to 0.8 Å towards the defect's site. At a charge of 0, with one unpaired electron and 76% of the atoms' spin on one Mo, it has 7 O at 2.30 to 2.82 Å, where Ba had 11 O at 2.77 to 3.35 Å (of which 4 O are now 3.15 to 3.69 Å away), and lies 0.5 Å off the site. At a charge of −1, with two unpaired electrons and 78% of the atoms' spin on two Mo, it has 8 O at 2.34 to 3.52 Å, where Ba had 11 O at 2.77 to 3.35 Å (of which 3 O are now 3.17 to 3.59 Å away), and lies 0.6 Å off the site.", "Where a closed shell's last filled and first empty orbitals lay close in energy and were at least partly localised, our DFT code relaxed it in r²SCAN both without spin and as a triplet. For the charge of −1, where they lay 0.11 eV apart, the triplet was then relaxed in VASP too, and there it lies 1.14 eV lower than the closed shell once the spread carriers have moved with the band edges (0.39 eV lower before), and so takes its place. No state with opposed spins and no net moment was sought.", "At a charge of 0 the defect can capture a hole from the valence-band top, which frees 3.33 eV. The atoms then move, by 13.5 amu^½ Å in mass-weighted distance, and give 0.89 eV to phonons, so the emission peaks at 2.44 eV. Of that relaxation, 0.28 eV is the correction for the cell's size, mostly for the ions' polarisation beyond it. The motion and its forces are only those within the cell. By the forces that set off that motion, the phonons' mean energy is 73 meV, and so the Huang–Rhys factor is 12. That makes the band 0.60 eV wide at half its height in the cold, and 0.64 eV at 300 K. The two states' parabolas cross 1.7 eV up, which is the classical barrier to capture without light. Any error in HSE06's gap passes into these energies. Stiff modes rule the phonons' mean energy, and far softer ones the atoms' motion, so that Huang–Rhys factor can't be trusted. The hole is taken from its band's edge, though by this method it first traps itself in this crystal, by 0.75 eV, which would lower the zero-phonon line by as much. In our tests in GaN, this method's emission peaks were 0.15 to 0.9 eV too low.", "Where La has a partly filled d or f shell, its levels are less sure, since r²SCAN misplaces such a shell. At a charge of −1 the extra electrons spread widely from each of the search's usual starting structures that settled in PBEsol, whose conduction band lies too low. So four distorted starting structures were relaxed again at a k-point where that band lies 0.13 eV higher. None gave a settled structure with those electrons localised in the gap. The triplet at that charge comes from a separate test. A DX centre isn't ruled out.", "At a charge of −1, but for the move of the conduction-band bottom to HSE06's, electrons are bound hardly more deeply than in the perfect crystal, if at all, and may lie on the host. So that charge isn't counted. Whether a charge more negative than 0 is stable isn't known, since that turns on an energy that this method can't give.", "These numbers aren't settled, and are only for information. With the Fermi level at the valence-band top, the formation energy came out at 6.05 eV at a charge of −1. Counted from the valence-band top, the runs put the level (0/−1) at 3.99 eV.", "O₂ is taken as no richer than at 1000 K and 1 bar, and all else is at 0 K. With the Fermi level less than 1.27 eV above the valence-band top its energy is below zero, so it would form until it had pushed the Fermi level back.", "Each charge's spin was chosen at a k-point that splits degenerate levels, and in PBEsol unless another came close there or a triplet was run as above, so a higher one may be the true one. Only the nearest neighbours are listed, so longer bonds may be left out. In such a compound of Mo, HSE06's gap may be too wide as well as too narrow, and the levels' depths err with it. The edges' error also passes into the formation energies of charged states, and of those with a shallow or localised carrier."]}, "run_times": {"this_property": ["Our DFT code, r²SCAN single point (36 atoms, 24 k-points): 34 s on 4 vCPUs (AMD EPYC).", "Our DFT code, HSE06 single point with band energies (36 atoms, 12 k-points, bands at 2 k-points): 4.0 min on 16 vCPUs (AMD EPYC).", "Our DFT code, r²SCAN single point with band energies (36 atoms, 45 k-points, bands at 4 k-points): 14 s on 16 vCPUs (AMD EPYC).", "Our DFT code, r²SCAN DFPT Γ-point phonons, permittivity and Born charges with their ground state (36 atoms, 24 k-points, further k-points of its own for the field's response): 2.3 min on 16 vCPUs (AMD EPYC).", "pydefect, finite-size charge corrections, 14 runs: 2 to 3 s each on 4 vCPUs (AMD EPYC), summing to 31 s.", "Our DFT code, r²SCAN relaxation of a supercell's atoms, to compare its spins, 2 runs (72 atoms, 1 k-point): 2.1 min (4 steps) and 15 min (spin-polarised, 13 steps) on 4 vCPUs (Intel Xeon).", "Our DFT code, r²SCAN single point, 4 runs (72 atoms, 1 k-point): from 26 s to 5.6 min (spin-polarised) on 4 vCPUs (Intel Xeon), summing to 8.2 min.", "Its runs, timed or not, include those on the perfect crystal, and any on an element, but not those behind its hull of competing phases."]}}